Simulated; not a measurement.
{"formula": "C5H10N2S5", "space_group": "P-1", "property": "orbital make-up of the electronic states", "method": {"name": "r²SCAN+rVV10, with Löwdin's projections of the states", "program": "our DFT code", "known_error": "In our tests on 61 crystals, our DFT code and VASP agreed within 0.05 eV on a centre and 1 point on a share nine times in ten, but another choice of orbitals often changes a share by 10 to 60% of itself, and typically moves a centre by 0.1 eV, or by 0.3 for an early metal's d and 0.7 for a metal's p."}, "notes": ["Our DFT code projects the states on free atoms' orbitals, made orthogonal by Löwdin's method, and our own script averages over energy, so counts and shares are approximate.", "A shell's centre is the mean energy of the middle 80% of its filled states, over all its element's atoms, and its marks are the means around their 10% and 90% points. Its count includes its share of the bonds, so a formally empty shell has one too.", "What a shell has below the lowest energy that is counted, as in the 2s bands of N, O and F, is left out, so its count can be short.", "Energies are from the valence-band top, and states are counted down to −12 eV. A shell may have gaps between its marks, so its centre is a mean and needn't be a level. Weight in a distant band can pull a mark far out, and the centre too.", "The shares of the highest filled and the lowest empty state are means over any states that are degenerate with them. Those within 0.3 eV can differ, since a flatter band nearby can outweigh that state.", "The rest of the states lies in shells that aren't named, such as most elements' outer s, or in no orbital, as between the atoms.", "The remaining notes are on the crystal's structure and ground state.", "In a crystal of molecules, the gap in r²SCAN+rVV10 was typically 35 to 45% narrower than by G₀W₀ in our tests."], "structure": {"cell": {"a": 7.094, "b": 7.627, "c": 10.172, "alpha": 101.81, "beta": 97.39, "gamma": 102.63}, "sites": [["C", "2i", 0.0303, 0.1898, 0.2291], ["C", "2i", 0.1594, 0.3296, 0.79], ["C", "2i", 0.1904, 0.6932, 0.2674], ["C", "2i", 0.3109, 0.8712, 0.6592], ["C", "2i", 0.324, 0.2519, 0.1263], ["H", "2i", 0.0039, 0.6557, 0.3972], ["H", "2i", 0.0305, 0.2483, 0.0435], ["H", "2i", 0.1446, 0.1936, 0.8125], ["H", "2i", 0.1824, 0.4351, 0.8851], ["H", "2i", 0.2224, 0.9454, 0.6065], ["H", "2i", 0.2846, 0.3595, 0.7394], ["H", "2i", 0.3562, 0.1162, 0.1123], ["H", "2i", 0.3626, 0.3124, 0.0424], ["H", "2i", 0.4095, 0.3411, 0.2229], ["H", "2i", 0.4659, 0.9452, 0.686], ["N", "2i", 0.015, 0.6686, 0.3004], ["N", "2i", 0.1162, 0.2323, 0.1269], ["S", "2i", 0.1462, 0.1656, 0.3745], ["S", "2i", 0.2302, 0.8474, 0.8151], ["S", "2i", 0.2505, 0.7279, 0.1193], ["S", "2i", 0.283, 0.6385, 0.555], ["S", "2i", 0.3926, 0.6911, 0.3873]], "relaxed_in": "r²SCAN+rVV10", "starting_structure": "a measured one from the Crystallography Open Database"}, "values": {"filled_shells": {"C 2p": {"electrons_per_atom": 2.7, "centre_eV": -5.44, "lower_mark_eV": -8.4, "upper_mark_eV": -3.3}, "H 1s": {"electrons_per_atom": 0.6, "centre_eV": -5.82, "lower_mark_eV": -9.7, "upper_mark_eV": -2.8}, "N 2p": {"electrons_per_atom": 3.4, "centre_eV": -5.79, "lower_mark_eV": -9.6, "upper_mark_eV": -0.7}, "S 3p": {"electrons_per_atom": 4.0, "centre_eV": -2.28, "lower_mark_eV": -6.3, "upper_mark_eV": -0.2}}, "shares_within_0.3_eV_of_the_valence_band_top_percent": {"S 3p": 90, "N 2p": 5, "C 2p": 2, "H 1s": 1, "the rest": 2}, "shares_within_0.3_eV_of_the_conduction_band_bottom_percent": {"C 2p": 40, "S 3p": 28, "N 2p": 16, "H 1s": 4, "the rest": 13}, "shares_of_the_highest_filled_state_percent": {"S 3p": 94, "C 2p": 2, "N 2p": 2, "the rest": 2}, "shares_of_the_lowest_empty_state_percent": {"C 2p": 42, "S 3p": 26, "N 2p": 15, "H 1s": 5, "the rest": 12}}, "ground_state": {"method": "r²SCAN+rVV10", "program": "our DFT code", "energy_above_hull_meV_per_atom": 148, "magnetic_order": "none"}, "notes_on_the_results": {"notes": ["The remaining notes are on the crystal's structure and ground state.", "Its volume ends 5% smaller than in the measured structure from which it began. The calculation leaves out thermal and zero-point expansion."]}, "run_times": {"this_property": ["Our DFT code, r²SCAN+rVV10 single point with density of states (44 atoms, 48 k-points, 384-point k-mesh for the density of states): 87 s on 16 vCPUs (AMD EPYC)."]}}